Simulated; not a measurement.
{"formula": "Pt12AuIn3", "space_group": "P4/mmm", "property": "optical response and colour of a metal", "method": {"name": "r²SCAN", "program": "dft", "known_error": "In our tests on 21 metals, its reflectance near 633 nm missed the measured one by 4 percentage points in the median, but by 19 to 28 in copper, TiN and AuAl₂, and in an earlier test by 38 in VN."}, "notes": ["The spectrum is that of independent particles, without local fields or spin–orbit coupling. The free electrons' damping isn't calculated, but taken as 0.1 eV. The transitions between bands are smeared by 0.1 eV, and their lifetimes, which would smooth peaks and dips, are left out.", "A reflectance is a flat surface's at normal incidence, and the colour is that of its mirror reflection in daylight. They and ε are means over polarisations. The film is free-standing and has that mean ε, and the sunlight is AM1.5G. The sphere is far smaller than the wavelength, and a value for a range is a mean over photon energy.", "The lowest plasmon is taken as the first energy at which ε₁ rises through zero with an ε₂ under 2, or under 5 if that zero is sharp. The strongest peak of energy loss can lie far higher. Over 8 eV ε₁ often grazes zero, so the plasmon can be many eV wide, and another zero could have counted. Its energy hasn't been tested against measurement."], "values": {"unscreened_plasma_energy_of_free_electrons_eV": 4.25, "least_unscreened_plasma_energy_over_polarisations_eV": 3.58, "polarisation_of_plasmon_and_onset": "across c", "lowest_plasmon_eV": 23.23, "interband_onset_eV": null, "reflectance_percent": {"450 nm": 59, "550 nm": 65, "633 nm": 67, "650 nm": 66}, "permittivity_at_633_nm": {"ε1": -10, "ε2": 29}, "interband_ε2": {"0.5 eV": 108, "0.75 eV": 72, "1 eV": 40, "1.25 eV": 35, "1.5 eV": 31, "2 eV": 28, "3 eV": 13, "5 eV": 5.9}, "plasmonic_quality_−ε1/ε2_at_633_nm": 0.35, "colour_CIELAB": {"L*": 84, "a*": 0, "b*": 5, "C*": 5}, "sunlight_absorbed_by_an_opaque_piece_percent": 33, "daylight_through_a_10_nm_film_percent": 19, "width_of_hyperbolic_range_eV": 0.0, "absorption_of_a_small_sphere_in_water_um2_per_um3": {"400 to 700 nm": 15, "700 to 1350 nm": 4.1}, "mean_interband_ε2_from_800_to_2500_nm": 52}, "structure": {"cell": {"a": 4.007, "c": 16.031}, "sites": [["Pt", "1a", 0, 0, 0], ["Pt", "1b", 0, 0, 0.5], ["Pt", "2g", 0, 0, 0.2498], ["Pt", "4i", 0, 0.5, 0.1249], ["Pt", "4i", 0, 0.5, 0.3745], ["Au", "1c", 0.5, 0.5, 0], ["In", "1d", 0.5, 0.5, 0.5], ["In", "2h", 0.5, 0.5, 0.2486]], "relaxed_in": "r²SCAN", "starting_structure": "a calculated one from the Alexandria database"}, "ground_state": {"method": "r²SCAN", "program": "dft", "energy_above_hull_meV_per_atom": 23, "magnetic_order": "none"}, "notes_on_the_results": {"notes": ["The free electrons' plasma energy is 4.25 eV (4.5 across c and 3.6 along c). The plasmon is given for light polarised across c, where the crystal conducts best. That polarisation's ε₁ first rises through zero at 4.99 eV, but with an ε₂ of 5.9 that is too damped to count as a plasmon. The lowest zero that is sharp, or has little loss, is the plasmon at 23.23 eV.", "For light polarised across c, the ε₂ of the transitions between bands is already over 1 at 0.3 eV, the lowest energy that is looked at, so no onset is given. A clear window, in which it stays under 1 just above the plasmon, is looked for only where the plasmon lies under 5 eV.", "At 633 nm, depending on the polarisation, it reflects 66% across c and 68% along c, a contrast of 2 points.", "The absorption of a small sphere of it in water has no strong, clear peak between 0.5 and 5 eV, but rises to 67 μm² per μm³ by 5 eV. The sphere's plasmon needs ε₁ near −3.5 and a small ε₂.", "From 5.00 eV to 5.07 eV, ε₁ is negative for one polarisation and positive for another. But to count as hyperbolic it has to be larger in size than ε₂ in both, and no such range is 0.05 eV wide. Within that stretch it comes nearest at 5.04 eV, where ε is 0.11 + 6.0i across c and −0.13 + 5.9i along c."]}, "run_times": {"this_property": ["r²SCAN single point with independent-particle optics (16 atoms, 256 k-points, 128-point k-mesh for the optics, 278 bands, k·p interpolation between the k-points): 4.0 min on 4 vCPUs (AMD EPYC)."]}}